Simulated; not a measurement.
{"formula": "SrCN2", "space_group": "Pnma", "property": "point defect", "of": {"defect": "interstitial Cu"}, "method": {"name": "r²SCAN supercell at one k-point, searched from several starting structures in PBEsol, corrected for its size, and set against HSE06's band edges", "program": "VASP 6.6.1, with our DFT code for the band edges and the permittivity, and pydefect 0.10.1 for the correction"}, "notes": ["Charges from +3 to −1 were calculated, in a supercell of 64 atoms whose images lie 9.6 Å apart. There, at one mean-value k-point, away from Γ, VASP relaxed 14 defect structures with PBEsol, and then, with r²SCAN, the best at each charge that the defect held. A relaxation stops, often at its first step in the second functional, once it is predicted to gain under 4 meV more in the first or 8 meV in the second, and that gain is counted. One that runs out of steps may have up to 50 meV left. The size correction (after Kumagai and Oba) uses a static permittivity of 6.3 to 8.7 by axis.", "The remaining notes are on the crystal's structure and ground state.", "The gap in r²SCAN is typically 20 to 30% too narrow, by our tests."], "caution": "Some of these results are doubtful; see the notes after them.", "structure": {"cell": {"a": 12.448, "b": 3.966, "c": 5.401}, "sites": [["Sr", "4c", 0.1308, 0.25, 0.1131], ["C", "4c", 0.377, 0.25, 0.1143], ["N", "4c", 0.3274, 0.25, 0.9168], ["N", "4c", 0.4234, 0.25, 0.3151]], "relaxed_in": "r²SCAN", "starting_structure": "a calculated one from the Materials Project"}, "values": {"host_band_gap_eV": 4.84, "stable_charges": [2, 1, 0, -1], "transition_levels": [{"charges": "+2/+1", "above_valence_band_eV": 0.18, "below_conduction_band_eV": 4.66}, {"charges": "+1/0", "above_valence_band_eV": 3.57, "below_conduction_band_eV": 1.26}, {"charges": "0/-1", "above_valence_band_eV": 3.8, "below_conduction_band_eV": 1.03}], "formation_energy_with_fermi_level_at_valence_band_top_eV": {"+2": -0.2, "+1": -0.02, "0": 3.55, "-1": 7.36}, "formation_energy_with_fermi_level_in_mid_gap_eV": 2.4, "growth_for_these_energies": {"favours_the_defect": "most", "chemical_potentials_from_elements_at_0_K_eV": {"Cu": 0.0}, "in_equilibrium_with": ["elemental Cu"]}, "unpaired_electrons": {"+2": 1, "+1": 0, "0": 1, "-1": 0}, "capture_of_a_carrier": {"charge_before": 0, "captures": "hole", "zero_phonon_line_eV": 3.57, "relaxation_energy_eV": 1.42, "mean_phonon_energy_meV": 67, "huang_rhys_factor": null, "classical_barrier_to_nonradiative_capture_eV": 0.81, "emission_peak_if_radiative_eV": 2.15, "emission_width_at_300_K_eV": 0.78}}, "ground_state": {"method": "r²SCAN", "program": "our DFT code", "energy_above_hull_meV_per_atom": 0, "magnetic_order": "none"}, "notes_on_the_results": {"notes": ["Aligned by the mean electrostatic potential, HSE06's valence-band top lies 0.51 eV below r²SCAN's, and its conduction-band bottom 0.30 eV above r²SCAN's, whose gap is 4.02 eV with the supercell's settings. Unless it is said below, a deep level stays put while those edges move, so its depth changes by that edge's shift.", "At a charge of +1, it has 4 N at 2.01 to 2.33 Å. At a charge of 0, with one unpaired electron and 59% of the atoms' spin on one Cu and two N, it has 3 C at 2.01 to 2.36 Å and 3 N at 2.14 Å. At a charge of +2, with one unpaired electron and 43% of the atoms' spin on one Cu, it has 4 N at 1.94 to 2.22 Å. At a charge of −1, it has 3 C at 2.30 to 2.62 Å, 4 N at 2.68 to 2.76 Å and 4 Sr at 2.93 to 3.01 Å.", "At a charge of 0 the defect can capture a hole from the valence-band top, which frees 3.57 eV. The atoms then move, by 6.6 amu^½ Å in mass-weighted distance, and give 1.42 eV to phonons, so the emission peaks at 2.15 eV. Of that relaxation, 0.35 eV is the correction for the cell's size, mostly for the ions' polarisation beyond it. The motion and its forces are only those within the cell. By the forces that set off that motion, the phonons' mean energy is 67 meV, and so the Huang–Rhys factor is 21. That makes the band 0.73 eV wide at half its height in the cold, and 0.78 eV at 300 K. The two states' parabolas cross 0.81 eV up, which is the classical barrier to capture without light. Any error in HSE06's gap passes into these energies. Stiff modes rule the phonons' mean energy, and far softer ones the atoms' motion, so that Huang–Rhys factor can't be trusted. The hole is taken from its band's edge, though by this method it first traps itself in this crystal, by 0.43 eV, which would lower the zero-phonon line by as much. In our tests in GaN, this method's emission peaks were 0.15 to 0.9 eV too low.", "Where Cu has a partly filled d or f shell, its levels are less sure, since r²SCAN misplaces such a shell. That near the valence-band top, and at so high a charge, (+2/+1) may not lie in the gap at all, given the error of the correction for the cell's size.", "These numbers aren't settled, and are only for information. With the Fermi level at the valence-band top, the formation energy came out at 0.22 eV at a charge of +3.", "With the Fermi level less than 0.10 eV above the valence-band top its energy is below zero, so it would form until it had pushed the Fermi level back.", "The level (+2/+1) lies inside r²SCAN's own valence band, and would leave the gap if it moved with that edge to HSE06's. By this method, the last hole at a charge of +2 is bound hardly more deeply, if at all, than one that traps itself in the perfect crystal, which gains 0.43 eV with its self-interaction avoided. So it may belong or pass to the host, and that charge may not be stable. The charge 0 is stable by only 0.12 eV, which is within this method's error, so it may not be stable at all. Each charge's spin was chosen at a k-point that splits degenerate levels, and in PBEsol unless another came close there, so a higher one may be the true one. Only its likeliest places were calculated, so a lower one may have been missed. Only the nearest neighbours are listed, so longer bonds may be left out. HSE06 often makes so wide a gap too narrow, by a few tenths of an eV or, in the widest, by over 2 eV, so levels may lie further from one edge or both than is given, and one just inside the true gap may be missed. The edges' error also passes into the formation energies of charged states, and of those with a shallow or localised carrier."], "on_the_method": {"known_error": "This sort of defect wasn't checked systematically, but donors' levels deeper than 0.1 eV were 0.4 eV from measured ones on average, and anion vacancies' 0.6 eV; formation energies were 0.5 eV off for Schottky and Frenkel pairs, nearly all in halides, and a like calculation of neutral oxygen vacancies was 0.8 eV off."}}, "run_times": {"this_property": ["Our DFT code, r²SCAN single point (16 atoms, 40 k-points): 4 s on 4 vCPUs (Intel Xeon 6975P-C).", "Our DFT code, HSE06 single point with band energies (16 atoms, 30 k-points, bands at 4 k-points): 36 s on 16 vCPUs (AMD EPYC).", "Our DFT code, r²SCAN single point with band energies (16 atoms, 72 k-points, bands at 4 k-points): 8 s on 4 vCPUs (AMD EPYC 9R45).", "Our DFT code, r²SCAN DFPT Γ-point phonons, permittivity and Born charges with their ground state (16 atoms, 40 k-points, further k-points of its own for the field's response): 26 s on 16 vCPUs (AMD EPYC).", "pydefect, finite-size charge corrections, 19 runs: 2 to 3 s each on 4 vCPUs, summing to 45 s.", "Its runs, timed or not, include those on the perfect crystal, and any on an element, but not those behind its hull of competing phases."]}}